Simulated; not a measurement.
{"formula": "K2DySbTe4", "space_group": "P2/m", "property": "band gap", "method": {"name": "HSE06, without phonons or spin–orbit coupling, but for the values that name the coupling", "program": "our DFT code", "known_error": "In our tests on six semiconductors with 4f electrons in the core, HSE06's gap was narrower than the measured one, mostly an edge of absorption, by 0.35 eV on average and by up to 0.6."}, "notes": ["Real 4f levels can lie within the gap, and absorb light below it.", "Coordinates of k are in the reciprocal axes of the conventional cell.", "The remaining notes are on the crystal's structure and ground state.", "Dy is calculated as trivalent, with its 4f electrons held in the core, so their moment and levels are left out. Its PAW file is pslibrary's, regenerated with an added f projector that was set by agreement with VASP.", "The ground state's values with spin–orbit coupling are our DFT code's without it, plus the changes that VASP finds in r²SCAN, since our DFT code can't add it with our PAW files that hold 4f electrons in the core."], "caution": "The crystal's structure or ground state is in some doubt; see the notes after the results.", "values": {"band_gap_eV": 1.74, "gap_type": "indirect", "valence_top_at": "zone-boundary point k = (0, 0.5, 0)", "conduction_bottom_at": "zone-boundary point k = (0.5, 0, 0)", "least_direct_gap_eV": 1.81, "least_direct_gap_at": "zone-boundary point k = (0.5, 0, 0)", "band_gap_with_spin_orbit_eV": 1.61, "least_direct_gap_with_spin_orbit_eV": 1.63}, "structure": {"cell": {"a": 7.772, "b": 4.449, "c": 8.487, "beta": 107.46}, "sites": [["K", "1a", 0, 0, 0], ["K", "1e", 0.5, 0.5, 0], ["Dy", "1f", 0, 0.5, 0.5], ["Sb", "1g", 0.5, 0, 0.5], ["Te", "2m", 0.237, 0, 0.7095], ["Te", "2n", 0.2632, 0.5, 0.2908]], "relaxed_in": "r²SCAN+rVV10", "starting_structure": "a calculated one from the Alexandria database"}, "ground_state": {"method": "r²SCAN+rVV10", "program": "our DFT code", "energy_above_hull_meV_per_atom": 3, "band_gap_eV": 1.5, "band_gap_with_spin_orbit_eV": 1.37, "magnetic_order_without_4f_moments": "none"}, "notes_on_the_results": {"notes": ["The gap with spin–orbit coupling is HSE06's, less the 0.13 eV that the coupling takes from the gap in VASP's r²SCAN on this structure. That is only an estimate, and may be too wide, since VASP's band edges weren't searched for. The least direct gap with it is estimated in the same way. The coupling can't be added in our DFT code, since our PAW files with 4f electrons in the core are only scalar-relativistic.", "The remaining notes are on the crystal's structure and ground state.", "The ground state's band edges weren't searched for again with spin–orbit coupling, so its gap with that may be too wide."]}, "run_times": {"this_property": ["Our DFT code, HSE06 single point with band energies (8 atoms, 54 k-points, bands at 8 k-points): 5.7 min on 16 vCPUs (Intel Xeon)."]}}